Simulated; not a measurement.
{"formula": "Nb2Fe3Ir", "space_group": "P6_3/mmc", "property": "orbital make-up of the electronic states", "method": {"name": "r²SCAN, with Löwdin's projections of the states", "program": "our DFT code", "known_error": "In our tests on 61 crystals, our DFT code and VASP agreed within 0.05 eV on a centre and 1 point on a share nine times in ten, but another choice of orbitals often changes a share by 10 to 60% of itself, and typically moves a centre by 0.1 eV, or by 0.3 for an early metal's d and 0.7 for a metal's p."}, "notes": ["Our DFT code projects the states on free atoms' orbitals, made orthogonal by Löwdin's method, and our own script averages over energy, so counts and shares are approximate.", "A shell's centre is the mean energy of the middle 80% of its filled states, over all its element's atoms, and its marks are the means around their 10% and 90% points. Its count includes its share of the bonds, so a formally empty shell has one too.", "Energies are from the Fermi level, and states are counted down to −12 eV, or −17 for Nb 4d. A shell may have gaps between its marks, so its centre is a mean and needn't be a level. Weight in a distant band can pull a mark far out, and the centre too.", "Densities of states are of both spins, and are converged to about 5%, except beside narrow peaks and in dips. Those at the Fermi level are averaged over about 0.1 eV, so beside a steep edge they take in its tail.", "The rest of the states lies in shells that aren't named, such as most elements' outer s, or in no orbital, as between the atoms. Most metals' empty p shells aren't projected on, so their neighbours' counts and shares take in part of that weight.", "These states are calculated without spin–orbit coupling, which would split Ir 5d.", "The remaining notes are on the crystal's structure and ground state.", "r²SCAN puts the magnetic metals Cr, Fe and Co too low in energy beside many of their compounds, so one that has been made can seem unstable, most of all where that element is among its competing phases.", "r²SCAN can give a metal moments that are too large, or that the real one lacks, and can choose the wrong order."], "structure": {"cell": {"a": 4.918, "c": 8.184}, "sites": [["Nb", "4f", "1/3", "2/3", 0.0561], ["Fe", "6h", 0.827, 0.654, 0.25], ["Ir", "2a", 0, 0, 0]], "relaxed_in": "r²SCAN", "starting_structure": "a calculated one, made by putting other elements into a structure from the Materials Project or the Crystallography Open Database and relaxing it with the learned potential PET-OMat"}, "values": {"filled_shells": {"Nb 4d": {"electrons_per_atom": 4.3, "centre_eV": -2.43, "lower_mark_eV": -5.2, "upper_mark_eV": -0.4}, "Fe 3d": {"electrons_per_atom": 6.7, "centre_eV": -2.98, "lower_mark_eV": -5.0, "upper_mark_eV": -1.0}, "Ir 5d": {"electrons_per_atom": 7.9, "centre_eV": -3.93, "lower_mark_eV": -5.5, "upper_mark_eV": -1.5}}, "states_at_the_fermi_level_per_eV_per_atom": 0.87, "mean_states_per_eV_per_atom_in_ranges_from_the_fermi_level": {"−1.5 to 0 eV": 0.91, "−0.3 to 0 eV": 0.81, "0 to 0.3 eV": 1.04, "0 to 1.5 eV": 0.99}, "shares_at_the_fermi_level_percent": {"Nb 4d": 47, "Fe 3d": 33, "Ir 5d": 10, "the rest": 10}, "states_at_the_fermi_level_per_eV_per_atom_of_its_element": {"Nb 4d": 1.22, "Fe 3d": 0.57, "Ir 5d": 0.52}}, "ground_state": {"method": "r²SCAN", "program": "our DFT code", "energy_above_hull_meV_per_atom": 54, "magnetic_order": "antiferromagnetic"}, "notes_on_the_results": {"notes": ["Within 1.5 eV of the Fermi level the density of states, per eV and atom and averaged over about 0.1 eV, is highest (1.45) at the upper end of that range. Within 1.5 eV of the Fermi level it is lowest (0.59) at +0.95 eV."]}, "run_times": {"this_property": ["Our DFT code, r²SCAN single point with density of states (12 atoms, 320 k-points, 2,048-point k-mesh for the density of states, spin-polarised): 2.1 min on 16 vCPUs (Intel Xeon)."]}}